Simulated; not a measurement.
{"formula": "Ag2ZnInS4", "space_group": "I-4", "property": "electric field gradients and quadrupole couplings", "method": {"name": "r²SCAN", "program": "dft", "known_error": "In our tests on 74 crystals, 83 quadrupole couplings of various elements lay typically 10% from the measured ones, and within 25% four times in five, though small ones can be far off."}, "notes": ["The gradients are for atoms at rest. Vzz is the tensor's principal value of largest size. A coupling is the size of eQVzz/h, for the isotope's tabulated quadrupole moment Q (Stone, IAEA, INDC(NDS)-0833, 2021). A site's number counts its element's sites in the structure's order.", "Spin–orbit coupling is left out, which can move the gradients at and beside In. In our tests it moved some heavy elements' by next to nothing, and Bi's in Bi₂Se₃ by over half."], "caution": "Some of these results are doubtful; see the notes after them.", "values": {"sites": {"Ag1": {"Vzz_1e21_V_per_m2": 1.38, "asymmetry": 0.0}, "Ag2": {"Vzz_1e21_V_per_m2": 0.81, "asymmetry": 0.0}, "Zn": {"Vzz_1e21_V_per_m2": 0.08, "asymmetry": 0.0, "isotope": "67Zn", "quadrupole_coupling_size_MHz": 0.236, "highest_NQR_line_MHz": 0.071}, "In": {"Vzz_1e21_V_per_m2": -0.41, "asymmetry": 0.0, "Vzz_axis": "along c", "isotope": "115In", "quadrupole_coupling_size_MHz": 7.58, "highest_NQR_line_MHz": 1.26}, "S": {"Vzz_1e21_V_per_m2": 4.57, "asymmetry": 0.24, "isotope": "33S", "quadrupole_coupling_size_MHz": 7.66, "highest_NQR_line_MHz": 3.87}}}, "structure": {"cell": {"a": 5.782, "c": 10.878}, "sites": [["Ag", "2a", 0, 0, 0], ["Ag", "2c", 0, 0.5, 0.25], ["Zn", "2b", 0, 0, 0.5], ["In", "2d", 0, 0.5, 0.75], ["S", "8g", 0.2336, 0.2386, 0.6193]], "relaxed_in": "r²SCAN", "starting_structure": "a calculated one from the Alexandria database"}, "ground_state": {"method": "r²SCAN", "program": "dft", "energy_above_hull_meV_per_atom": 73, "magnetic_order": "none"}, "notes_on_the_results": {"notes": ["By Löwdin's projections, In's p orbital along the axis of Vzz holds 0.52 electrons, and the two across it 0.52 each on average. These counts move charge from anions to cations, so they compare only between sites with like neighbours, and to about 0.03 electron. In our tests an imbalance of under 0.2 electron followed the gradient poorly.", "At Ag1, Ag2, Zn and S, a coarser mesh of k-points may change the gradient by up to a quarter, or by 0.04 × 10²¹ V/m² where it is small."]}, "run_times": {"this_property": ["r²SCAN single point with electric field gradients, 2 runs (8 atoms): 16 s (1,024 k-points) and 53 s (2,304 k-points) on 16 vCPUs.", "r²SCAN single point (8 atoms, 576 k-points): 54 s on 4 vCPUs (Intel Xeon).", "Together these used 22 vCPU-minutes."]}}